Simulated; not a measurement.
{"formula": "SrMgGa4", "space_group": "P6/mmm", "property": "relaxed structure and formation energy", "method": {"name": "r²SCAN", "program": "dft", "known_error": "On alloys and other crystals with few anions or none in our tests, it missed measured formation enthalpies by 0.05 eV per atom and volumes by 1.5% on average. Its competing phases and elements may have used any of our builds. Put on one zero, their energies agreed within 0.13 meV per atom in nine of ten, but about one magnetic run in fifty ended in another state."}, "notes": ["A learned potential took the relaxation's first steps, and DFT finished it. No distortion of lower symmetry was looked for, except any that an order of spins or orbitals brings, so the crystal may be unstable against one.", "The hull is built from a list of measured and predicted phases of these elements, in the same method. Most of those were relaxed by a learned potential and then loosely by DFT, which in a few left the potential's cell as it was.", "The states at the Fermi level are averaged over about 0.1 eV.", "The formation energy is relative to fcc Sr (ferromagnetic in r²SCAN, unlike the real metal; the moments lower that metal by about 8 meV per Sr atom), hcp Mg and α-Ga.", "Our list of phases has no other structure of this formula, so none was compared."], "values": {"formation_energy_eV_per_atom": -0.357, "energy_above_hull_meV_per_atom": 63, "cohesive_energy_eV_per_atom": 2.83, "band_gap_eV": 0.0, "states_at_fermi_level_per_eV_per_atom": 0.37, "unenhanced_sommerfeld_coefficient_mJ_per_K2_per_mol_of_atoms": 0.86, "density_g_per_cm3": 5.12, "volume_Å3_per_atom": 21.13, "magnetic_order": "none", "dimensions_of_bonding": 3, "is_polar": false, "nearest_neighbours_Å": {"Ga–Ga": 2.56, "Mg–Ga": 2.99, "Sr–Ga": 3.36}, "neighbours": {"Sr": "12 Ga at 3.36 Å and 2 Mg at 3.74 Å", "Mg": "12 Ga at 2.99 Å and 2 Sr at 3.74 Å", "Ga": "4 Ga (3 at 2.56 and 1 at 3.12 Å), 3 Mg at 2.99 Å and 3 Sr at 3.36 Å"}, "lowest_mixture_of_other_formulas": [{"formula": "SrGa4", "space_group": "I4/mmm", "share_of_atoms": 0.417, "formation_energy_eV_per_atom": -0.479, "structure_is_from": "the Materials Project"}, {"formula": "SrMgGa3", "space_group": "I-4m2", "share_of_atoms": 0.417, "formation_energy_eV_per_atom": -0.46, "structure_is_by_analogy": true}, {"formula": "MgGa", "space_group": "Cmcm", "share_of_atoms": 0.167, "formation_energy_eV_per_atom": -0.173, "structure_is_by_analogy": true}], "energy_above_that_mixture_meV_per_atom": 63}, "structure": {"cell": {"a": 4.427, "c": 7.472}, "sites": [["Sr", "1a", 0, 0, 0], ["Mg", "1b", 0, 0, 0.5], ["Ga", "4h", "1/3", "2/3", 0.2911]], "relaxed_in": "r²SCAN", "before_relaxation": {"source": "a calculated one from the Alexandria database", "space_group": "P6/mmm", "cell": {"a": 4.552, "c": 7.254}, "sites": [["Sr", "1a", 0, 0, 0], ["Mg", "1b", 0, 0, 0.5], ["Ga", "4h", "1/3", "2/3", 0.2931]]}}, "notes_on_the_results": {"notes": ["No moments survive from a start with parallel spins."]}, "run_times": {"relaxation_and_ground_state": ["The learned potential PET-MAD, first guess at the structure, which DFT may not use (6 atoms): 18 s on 4 vCPUs (AMD EPYC).", "r²SCAN single point, 4 runs (6 atoms): from 4 s (320 k-points, light settings) to 9 s (320 k-points, spin-polarised, light settings) on 4 vCPUs (AMD EPYC), summing to 26 s.", "r²SCAN relaxation (6 atoms, 320 k-points, 11 steps): 14 s on 4 vCPUs (AMD EPYC).", "r²SCAN single point with band energies (6 atoms, 486 k-points, bands at 155 k-points): 13 s on 4 vCPUs (AMD EPYC).", "Together these used 4.7 vCPU-minutes."]}}